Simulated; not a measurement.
{"formula": "BaFe2Cl8", "space_group": "C2/c", "property": "electric field gradients and quadrupole couplings", "method": {"name": "r²SCAN+U+rVV10 (U = 2.5 eV on Fe)", "program": "dft", "known_error": "In our tests on 74 crystals, none a known magnet or with a U, 83 quadrupole couplings lay typically 10% from the measured ones, but small ones can be far off, and in four salts with nearly degenerate d orbitals Fe's Mössbauer splittings were mostly 1.6 to 3 times too large."}, "notes": ["The gradients are for atoms at rest. Vzz is the tensor's principal value of largest size. A coupling is the size of eQVzz/h, for the isotope's tabulated quadrupole moment Q (Stone, IAEA, INDC(NDS)-0833, 2021). A site's number counts its element's sites in the structure's order.", "The gradients are those of the magnetic state, whose order, uneven filling of the orbitals or slight distortion can give a site a gradient or an asymmetry that the structure's symmetry forbids. Where it makes a site's atoms differ, the largest is given. An NQR line leaves out the hyperfine field of that order, which would split it.", "The remaining notes are on the crystal's structure and ground state.", "In our tests on five chlorides and bromides, the gap in r²SCAN with a U was up to 1.5 eV too narrow.", "r²SCAN+U+rVV10 can choose the wrong magnetic order, or give one to a crystal that really has none."], "caution": "The crystal's structure or ground state is in some doubt; see the notes after the results.", "structure": {"cell": {"a": 19.551, "b": 7.243, "c": 12.785, "beta": 133.29}, "sites": [["Ba", "4e", 0, 0.134, 0.25], ["Fe", "8f", 0.1008, 0.2827, 0.6853], ["Cl", "8f", 0.0487, 0.2006, 0.9562], ["Cl", "8f", 0.1256, 0.4408, 0.2782], ["Cl", "8f", 0.1444, 0.2844, 0.5656], ["Cl", "8f", 0.18, 0.0694, 0.8545]], "relaxed_in": "r²SCAN+U+rVV10 (U = 2.5 eV on Fe)", "starting_structure": "a calculated one from the Alexandria database"}, "values": {"sites": {"Ba": {"Vzz_1e21_V_per_m2": 3.98, "asymmetry": 0.59, "isotope": "137Ba", "quadrupole_coupling_size_MHz": 22.7, "highest_NQR_line_MHz": 12.0}, "Fe": {"Vzz_1e21_V_per_m2": 1.42, "asymmetry": 0.59}, "Cl1": {"Vzz_1e21_V_per_m2": 9.02, "asymmetry": 0.25, "Vzz_axis": "towards a neighbouring Fe", "isotope": "35Cl", "quadrupole_coupling_size_MHz": 17.8, "highest_NQR_line_MHz": 9.01}, "Cl2": {"Vzz_1e21_V_per_m2": 10.4, "asymmetry": 0.21, "Vzz_axis": "towards a neighbouring Fe", "isotope": "35Cl", "quadrupole_coupling_size_MHz": 20.6, "highest_NQR_line_MHz": 10.4}, "Cl3": {"Vzz_1e21_V_per_m2": 9.94, "asymmetry": 0.29, "Vzz_axis": "towards a neighbouring Fe", "isotope": "35Cl", "quadrupole_coupling_size_MHz": 19.6, "highest_NQR_line_MHz": 9.95}, "Cl4": {"Vzz_1e21_V_per_m2": 9.45, "asymmetry": 0.37, "Vzz_axis": "towards a neighbouring Fe", "isotope": "35Cl", "quadrupole_coupling_size_MHz": 18.7, "highest_NQR_line_MHz": 9.54}}}, "ground_state": {"method": "r²SCAN+U+rVV10", "program": "dft", "energy_above_hull_meV_per_atom": 37, "magnetic_order": "antiferromagnetic"}, "notes_on_the_results": {"notes": ["By Löwdin's projections, Cl2's p orbital along the axis of Vzz holds 1.73 electrons, and the two across it 1.89 each on average; Cl3's p orbital along the axis of Vzz holds 1.73 electrons, and the two across it 1.89 each on average; Cl4's p orbital along the axis of Vzz holds 1.73 electrons, and the two across it 1.88 each on average. These counts move charge from anions to cations, so they compare only between sites with like neighbours, and to about 0.03 electron. In our tests an imbalance of under 0.2 electron followed the gradient poorly.", "The remaining notes are on the crystal's structure and ground state.", "The crystal's relaxation moved far from the starting structure."]}, "run_times": {"this_property": ["r²SCAN+U+rVV10 single point with electric field gradients (22 atoms, 60 k-points, spin-polarised): 1.9 min on 16 vCPUs (Intel Xeon).", "r²SCAN+U+rVV10 single point (22 atoms, 60 k-points, spin-polarised): 1.8 min on 16 vCPUs (Intel Xeon).", "Together these used 61 vCPU-minutes."]}}